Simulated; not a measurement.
{"title": "First ligand exchange, on β-Si₃N₄(0001) with 6.0 NH₂ and 6.0 NH per nm²: SiMe(OMe)₃ binds at N–H and loses OMe as MeOH", "sort": "first ligand exchange", "process": "Steps of this sort occur in a precursor's half-cycle of atomic layer deposition. These molecules and this surface are one of many combinations that were calculated for comparison, and need not be a working process.", "equation": "N–H* + SiMe(OMe)₃ → N–SiMe(OMe)₂* + MeOH", "notation": "A star marks what is bound to the surface. Me is methyl and OMe is methoxo.", "surface": "β-Si₃N₄(0001) with 6.0 NH₂ and 6.0 NH per nm²", "molecules": ["SiMe(OMe)₃, trimethoxy(methyl)silane", "MeOH, methanol"], "series": [{"series": "on several surfaces: SiMe(OMe)₃ binds at X–H and loses OMe as MeOH", "what_changes": "the surface", "here": "β-Si₃N₄(0001) with 6.0 NH₂ and 6.0 NH per nm²"}, {"series": "on β-Si₃N₄(0001) with 6.0 NH₂ and 6.0 NH per nm²: SiMeL₃ binds at N–H and loses L as HL", "what_changes": "the ligand L", "here": "OMe"}, {"series": "on β-Si₃N₄(0001) with 6.0 NH₂ and 6.0 NH per nm²: a precursor of Si binds at N–H and loses OMe as MeOH", "what_changes": "the rest of the precursor", "here": "SiMe(OMe)₃"}], "method": {"slab": "The slab was cut from the bulk crystal, with five atomic planes. Its lowest layers are held at the bulk's places, and their cut bonds are capped with H. Its top was annealed with the learned potential PET-MAD-S 1.6, and r²SCAN+rVV10 then chose among several forms. The cell has r²SCAN+rVV10's own lattice constants. The crystal's own narrow channels run straight through the slab, to its held back. For this record DFT relaxed all but the 60 held atoms of the slab's 159 (Si₄₅N₆₉H₄₅), in a periodic cell of 13.16 by 13.16 Å at 120° (1.50 nm²) that is 27.5 Å high. Any DFT that went into making the slab beforehand, as for its lattice constants, was done in our DFT code, another plane-wave PAW code.", "dft": "Plane-wave PAW DFT in VASP 6.6.1, with a cutoff of 500 eV, the Γ point alone, Gaussian smearing of 0.01 eV and a dipole correction. Each gas is one molecule in a box, at the same cutoff. The PAW datasets are VASP's C_GW_new, H_GW, N_GW_new, O_GW_new and Si, whose projectors are applied in real space on slabs. Structures were converged on r²SCAN+rVV10's own forces, to 0.03 eV/Å unless a doubt says otherwise, by our optimiser, in which a learned potential only chooses the next point. Each energy is then a single point from a fresh start, with its total moment held at a whole number. Where a closed shell on a slab had orbitals that polarise easily, or a narrow gap, a start with opposed moments was tried too, and a triplet if that won, if the gap was narrow or, in r²SCAN+rVV10, if one atom had filled and empty levels close together. A molecule with a small gap was tried at other total moments. Other methods began from r²SCAN+rVV10's moments, and on a slab kept an open shell's total. The lowest state is given, and that search can miss a lower one. The values in HSE06-D3(BJ), rev-vdW-DF2 and RPBE are such single points on r²SCAN+rVV10's structures, and not those methods' own minima or saddles. RPBE has no dispersion term, so can put a state that dispersion binds, as it does a large adsorbed molecule, far too high. Short launches in RPBE start each run, seed its spins, and print the charges of r²SCAN+rVV10's orbitals, which they then hold still. Their energies and forces, of which VASP can warn, aren't used.", "search": "Paths were searched with the potential PET-MAD (PET-MAD-S 1.6, learned from r²SCAN without spin), with D3(BJ) added. From 8 choices of reacting atoms it relaxed 280 poses with the bonds half made, tried to climb from 33 of them to saddles, and drove the bonds from 20 other starts, and found 31 paths, repeats included. The choices were of these sorts: at an NH₂ bonded to one Si, with that group's own hydrogen; at an NH bonded to two Si, with that group's own hydrogen; at an NH₂ bonded to one Si, whose proton is passed on by an NH bonded to two Si; at an NH bonded to two Si, whose proton is passed on by an NH₂ bonded to one Si. A second learned potential made 192 further searches for saddles and relaxed 200 poses of the adsorbed gas. 7 of the lowest paths were then tried in DFT. The record gives one that runs downhill from the gas if there is one, and otherwise the lowest, preferring those without side reactions. Each saddle has a negative curvature in DFT, and was followed down on both sides. A lower path, or another reaction altogether, may exist. Any barrier between the gas and the path's start wasn't searched for in DFT.", "clusters": "A value “on a cluster” is the slab's in HSE06-D3(BJ), plus the named method's less HSE06-D3(BJ)'s on C4H17NO3Si2, which is cut from each structure around the reacting atoms, with H on its 3 cut bonds. A gas is its own cluster. Those runs are PySCF's, all-electron and scalar-relativistic (X2C), with density fitting and no counterpoise correction. The functionals are in x2c-TZVPPall with added diffuse functions, and the VV10 and rVV10 terms are evaluated on densities that were converged without them. CCSD(T) is on restricted Hartree–Fock orbitals in x2c-TZVPPall, with a frozen core, and without the empty natural orbitals that MP2 and HSE06 hardly fill. MP2 adds those orbitals and the step to x2c-QZVPPall with diffuse functions, without extrapolating. Whatever the cluster leaves out, such as most of a molecule's binding by dispersion, stays the hybrid's. As a test of the cut, the change from r²SCAN+rVV10 to HSE06-D3(BJ) in the barrier differs by 0.02 eV between cluster and slab, or 2% of that value. In six other cases, ωB97M-V's values on a cluster lay a mean 0.07 eV (6%) from its values on the whole slab in our DFT code, mostly binding more, and 0.19 eV (25%) for one adsorption.", "zero_point_terms": "They are harmonic, from the vibrations of 16 atoms at and around the reacting bonds, with all the others held. Each is for r²SCAN+rVV10's own states, and needn't suit a method whose value is between others. None is given for a value whose free molecule isn't wholly among those atoms. DFT's are from central differences of 0.03 Å, which soften the turning of an X–H, so that a free H₂'s or HF's reads up to about 200i cm⁻¹. "}, "known_errors": ["This sort of step missed our check against measurements. Against 4 measured apparent activation energies, of silanes with silica's OH and of water with Al–CH₃, with zero-point terms added, r²SCAN+rVV10 was off by 0.27 eV on average (31% of their mean size), and too low in 2. On the same structures the error was 0.26 eV (30%) in HSE06-D3(BJ), 0.28 eV (33%) in rev-vdW-DF2, 0.48 eV (56%) in RPBE. Of 5 differences over 0.3 eV between those cases, r²SCAN+rVV10 had the right sign in 3, and was off by 0.45 eV (55%) on average. One reference was measured in supercritical CO₂, and one is our slope through two measured rates. No barrier of a metal precursor, or on a nitride, was checked. As a rough test of energies, one molecule's ligand exchanges in r²SCAN+rVV10 released this share of a whole cycle's measured heat, which includes the film's condensation: 72% for Al₂O₃. These checks, and any counts of repeated searches, are from calculations in our DFT code, another code. On our DFT code's structures for 81 cases, VASP's barriers and energies differed from that code's by a mean 0.016 eV in r²SCAN+rVV10 (1.4% of their mean size), by 0.009 eV or less in HSE06-D3(BJ) and RPBE (under 1%), and by 0.031 eV in rev-vdW-DF2 (3%). In the 38 quickest of 64 cases that were repeated whole, r²SCAN+rVV10's values differed by a median 0.013 eV (1%). But three of those searches ended with another path or site, and had values up to fourfold, or 1.5 eV, apart.", "In 97 random steps of this kind, searched with one potential, a second search with twice the tries found a path more than 0.1 eV lower, or one with no barrier, in 16, where barriers averaged 0.9 eV. Three slower ones hadn't ended, and neither search can find a mechanism that wasn't among its routes.", "In our DFT code, a finer k-mesh moved barriers and reaction energies by under 0.01 eV on average (under 1%), and by 0.17 eV at most.", "Energies are electronic ones, extrapolated to no smearing, with no zero-point, thermal or entropy terms and no spin–orbit coupling. They hold for this slab and coverage, and the slab's size wasn't varied for this case."], "doubts": ["Some of these results are doubtful; see the notes after them."], "reacting_bonds": {"site_and_mechanism": "at an NH₂ bonded to one Si, with that group's own hydrogen", "bonds_to_form": ["H137–O166", "Si160–N134"], "bonds_to_break": ["N134–H137", "Si160–O166"]}, "outcome": "One saddle was found on the path.", "values": [{"quantity": "barrier", "definition": "The energy of the saddle less that of the adsorbed complex. The path itself starts 0.62 eV above the latter, and no barrier between those two was calculated.", "eV": {"r²SCAN+rVV10": 1.12, "CCSD(T) on a cluster": 1.28, "HSE06-D3(BJ)": 1.15, "rev-vdW-DF2": 1.06, "RPBE": 1.67, "ωB97M-V on a cluster": 1.23}, "agreement": "The slab's 3 methods with dispersion span 0.09 eV, or 8% of r²SCAN+rVV10's value.", "zero_point_term_to_add_eV": {"r²SCAN+rVV10": -0.09}}, {"quantity": "saddle's energy from the gas", "definition": "The energy of the saddle less that of the reactants apart. It's negative where the saddle lies below the gas's level.", "eV": {"r²SCAN+rVV10": 0.43, "CCSD(T) on a cluster": 0.59, "HSE06-D3(BJ)": 0.45, "rev-vdW-DF2": 0.45, "RPBE": 1.92, "ωB97M-V on a cluster": 0.54}, "agreement": "The slab's 3 methods with dispersion agree on the sign, and span 0.02 eV, or 5% of r²SCAN+rVV10's value. RPBE, without dispersion, has the same sign as r²SCAN+rVV10."}, {"quantity": "reverse barrier", "definition": "The energy of the saddle less that of the path's end.", "eV": {"r²SCAN+rVV10": 0.68, "CCSD(T) on a cluster": 0.84, "HSE06-D3(BJ)": 0.74, "rev-vdW-DF2": 0.61, "RPBE": 0.8, "ωB97M-V on a cluster": 0.81}, "agreement": "The slab's 3 methods with dispersion span 0.13 eV, or 19% of r²SCAN+rVV10's value.", "zero_point_term_to_add_eV": {"r²SCAN+rVV10": -0.09}}, {"quantity": "largest rise", "definition": "Each method's own largest rise from one state to a later one, between the reactants and the products, among the states that it calculated. In r²SCAN+rVV10 it's from the adsorbed complex to the saddle.", "eV": {"r²SCAN+rVV10": 1.12, "CCSD(T) on a cluster": 1.28, "HSE06-D3(BJ)": 1.15, "rev-vdW-DF2": 1.06, "RPBE": 1.92, "ωB97M-V on a cluster": 1.23}, "agreement": "The slab's 3 methods with dispersion span 0.09 eV, or 8% of r²SCAN+rVV10's value.", "zero_point_term_to_add_eV": {"r²SCAN+rVV10": -0.09}}, {"quantity": "adsorption energy", "definition": "The energy of the adsorbed complex less that of the reactants apart. It's negative where the gas binds, before it reacts. Only places near the reacting sites were searched.", "eV": {"r²SCAN+rVV10": -0.69, "CCSD(T) on a cluster": -0.69, "HSE06-D3(BJ)": -0.71, "rev-vdW-DF2": -0.61, "RPBE": 0.25, "ωB97M-V on a cluster": -0.69}, "agreement": "The slab's 3 methods with dispersion agree on the sign, and span 0.10 eV, or 14% of r²SCAN+rVV10's value. RPBE, without dispersion, has the opposite sign to r²SCAN+rVV10."}, {"quantity": "reaction energy", "definition": "The energy of the products apart less that of the reactants apart. It's negative where the step releases energy. The surface after was relaxed from this path's end, and may not be in its lowest form.", "eV": {"r²SCAN+rVV10": -0.04, "CCSD(T) on a cluster": -0.15, "HSE06-D3(BJ)": -0.19, "rev-vdW-DF2": -0.02, "RPBE": 0.59, "ωB97M-V on a cluster": -0.15}, "agreement": "The slab's 3 methods with dispersion agree on the sign, and span 0.17 eV. RPBE, without dispersion, has the opposite sign to r²SCAN+rVV10."}, {"quantity": "reaction energy before anything leaves", "definition": "The energy of the path's end less that of the reactants apart.", "eV": {"r²SCAN+rVV10": -0.25, "CCSD(T) on a cluster": -0.25, "HSE06-D3(BJ)": -0.29, "rev-vdW-DF2": -0.16, "RPBE": 1.13, "ωB97M-V on a cluster": -0.27}, "agreement": "The slab's 3 methods with dispersion agree on the sign, and span 0.13 eV, or 52% of r²SCAN+rVV10's value. RPBE, without dispersion, has the opposite sign to r²SCAN+rVV10."}, {"quantity": "desorption energy of what leaves", "definition": "The energy of the products apart less that of the path's end. It includes the surface's relaxation afterwards, and no barrier to it was searched for.", "eV": {"r²SCAN+rVV10": 0.21, "CCSD(T) on a cluster": 0.09, "HSE06-D3(BJ)": 0.1, "rev-vdW-DF2": 0.13, "RPBE": -0.54, "ωB97M-V on a cluster": 0.12}, "agreement": "The slab's 3 methods with dispersion agree on the sign, and span 0.11 eV, or 52% of r²SCAN+rVV10's value. RPBE, without dispersion, has the opposite sign to r²SCAN+rVV10.", "zero_point_term_to_add_eV": {"r²SCAN+rVV10": -0.06}}], "rate_constants": {"about": "log₁₀ of rates in s⁻¹ over one saddle at one site, by harmonic transition-state theory. Each takes its method's energies, and r²SCAN+rVV10's quantum vibrations of the atoms that the zero-point terms cover, with those under 50 cm⁻¹ raised to that. The spread is that of the methods with dispersion. It isn't the whole error, since tunnelling, other paths, anharmonic motion and the other atoms' entropy are left out. None is given where a barrier is too low for the theory, or from a molecule that the method binds by under 3kT. They haven't been checked against measurements, and aren't rates of growth or etching.", "tables": [{"of": "From the adsorbed complex over the saddle. The molecule can desorb instead, so this doesn't rank gases by how readily they react.", "rates": [{"celsius": 100, "log10_per_second": {"r²SCAN+rVV10": -2.1, "CCSD(T) on a cluster": -4.3, "HSE06-D3(BJ)": -2.6, "rev-vdW-DF2": -1.3, "RPBE": null, "ωB97M-V on a cluster": -3.6}, "spread_in_decades": 3.0}, {"celsius": 200, "log10_per_second": {"r²SCAN+rVV10": 0.8, "CCSD(T) on a cluster": -1.0, "HSE06-D3(BJ)": 0.4, "rev-vdW-DF2": 1.4, "RPBE": null, "ωB97M-V on a cluster": -0.4}, "spread_in_decades": 2.4}, {"celsius": 300, "log10_per_second": {"r²SCAN+rVV10": 2.6, "CCSD(T) on a cluster": 1.2, "HSE06-D3(BJ)": 2.3, "rev-vdW-DF2": 3.1, "RPBE": null, "ωB97M-V on a cluster": 1.6}, "spread_in_decades": 1.9}, {"celsius": 400, "log10_per_second": {"r²SCAN+rVV10": 4.0, "CCSD(T) on a cluster": 2.7, "HSE06-D3(BJ)": 3.7, "rev-vdW-DF2": 4.4, "RPBE": null, "ωB97M-V on a cluster": 3.1}, "spread_in_decades": 1.7}]}, {"of": "Backwards from the path's end over the saddle. The molecule can desorb instead, so this doesn't rank gases by how readily they react.", "rates": [{"celsius": 100, "log10_per_second": {"r²SCAN+rVV10": 3.8, "CCSD(T) on a cluster": null, "HSE06-D3(BJ)": null, "rev-vdW-DF2": null, "RPBE": null, "ωB97M-V on a cluster": null}}, {"celsius": 200, "log10_per_second": {"r²SCAN+rVV10": 5.5, "CCSD(T) on a cluster": null, "HSE06-D3(BJ)": null, "rev-vdW-DF2": null, "RPBE": null, "ωB97M-V on a cluster": null}}, {"celsius": 300, "log10_per_second": {"r²SCAN+rVV10": 6.6, "CCSD(T) on a cluster": null, "HSE06-D3(BJ)": null, "rev-vdW-DF2": null, "RPBE": null, "ωB97M-V on a cluster": null}}]}]}, "notes": ["A separate search over sites and conformers found no product of this equation alone that lies more than 0.05 eV below this path's.", "HSE06-D3(BJ)'s exact exchange is on VASP's coarser grid (PRECFOCK = Fast). "], "states": {"about": "All of these are r²SCAN+rVV10's, unless a key names another method. An atom's number is its place in the cell, and a bonded neighbour is any atom within about 1.3 times the sum of the covalent radii, which at a saddle can be a mere contact. Energies count from the surface before the step, with any arriving gas far away. An imaginary wavenumber is from DFT's curvature along a direction that the optimiser's model gave, so its size is roughly a lower limit. Stiff vibrations are the harmonic ones above 1300 cm⁻¹, of the atoms around the reacting bonds alone. A slab's gap and edges are those of the whole thin slab at its k-points, surface states and underside included, so they aren't the material's own. Where a molecule has no bound empty level, its LUMO is a state of its box. The dipole is the whole cell's, and is positive where its positive end is on top. Bader's charges are from VASP's smooth valence density, in basins that critic2 found, and in tests lay up to 0.23 e from those of our DFT code (about 6% of Si's, and 10% of H's). ", "in_order": [{"state": "the surface before the step", "is": "a minimum", "lengths_Å": {"N134–H137": 1.01}, "stiff_vibrations_per_cm": [1526, 3502, 3602], "bonded_neighbours_Å": {"N134": "H140 1.01, H137 1.01, Si86 1.73", "H137": "N134 1.01"}, "bader_charges_e": {"N134": -1.65, "H137": 0.41}, "gap_eV": {"r²SCAN+rVV10": 3.7, "HSE06-D3(BJ)": 4.14}, "band_edges_from_the_vacuum_eV": {"r²SCAN+rVV10": {"highest_filled": -4.24, "lowest_empty": -0.54}, "HSE06-D3(BJ)": {"highest_filled": -4.87, "lowest_empty": -0.73}}, "dipole_e_Å": 0.75}, {"state": "the arriving gas", "is": "a molecule of SiC₄H₁₂O₃", "lengths_Å": {"Si160–O166": 1.63}, "bonded_neighbours_Å": {"Si160": "O171 1.63, O166 1.63, O176 1.64, C161 1.85", "O166": "C165 1.42, Si160 1.63"}, "bader_charges_e": {"Si160": 3.12, "O166": -1.38}, "homo_lumo_gap_eV": {"r²SCAN+rVV10": 6.63, "HSE06-D3(BJ)": 7.18}}, {"state": "the adsorbed complex", "is": "a minimum off the path, the lowest that was found with the gas whole, which may lie at another site", "energy_eV": -0.69, "lengths_Å": {"Si160–O166": 1.62, "O171–H155": 2.11, "O176–H147": 2.13}, "bonded_neighbours_Å": {"H147": "N143 1.01", "H155": "N152 1.01", "Si160": "O166 1.62, O176 1.63, O171 1.65, C161 1.85", "O166": "C165 1.43, Si160 1.62", "O171": "C170 1.42, Si160 1.65", "O176": "C175 1.43, Si160 1.63"}, "bader_charges_e": {"H147": 0.46, "H155": 0.46, "Si160": 3.11, "O166": -1.4, "O171": -1.39, "O176": -1.39, "sum over the atoms from the gas": -0.01}, "gap_eV": {"r²SCAN+rVV10": 3.61, "HSE06-D3(BJ)": 3.98}, "dipole_e_Å": 0.84}, {"state": "the path's start", "is": "a minimum", "energy_eV": -0.07, "lengths_Å": {"H137–O166": 2.12, "Si160–N134": 1.92, "N134–H137": 1.02, "Si160–O166": 1.77}}, {"state": "the saddle", "is": "a saddle", "energy_eV": 0.43, "lengths_Å": {"H137–O166": 1.36, "Si160–N134": 1.81, "N134–H137": 1.16, "Si160–O166": 2.3}, "angles_deg": {"N134–H137–O166": 140, "Si160–O166–H137": 64, "H137–N134–Si160": 87, "O166–Si160–N134": 69}, "imaginary_wavenumber_per_cm": 525, "bonded_neighbours_Å": {"N134": "H140 1.03, H137 1.16, Si86 1.79, Si160 1.81", "H137": "N134 1.16", "Si160": "O176 1.65, O171 1.68, N134 1.81, C161 1.86", "O166": "C165 1.40"}, "bader_charges_e": {"N134": -1.9, "H137": 0.56, "Si160": 3.05, "O166": -1.24}, "gap_eV": {"r²SCAN+rVV10": 3.78, "HSE06-D3(BJ)": 4.24}, "dipole_e_Å": 0.62}, {"state": "the path's end", "is": "a minimum", "energy_eV": -0.25, "lengths_Å": {"H137–O166": 0.98, "Si160–N134": 1.72, "N134–H137": 2.05, "Si160–O166": 3.05}, "bonded_neighbours_Å": {"N134": "H140 1.03, Si160 1.72, Si86 1.76", "H137": "O166 0.98", "Si160": "O176 1.65, O171 1.65, N134 1.72, C161 1.86", "O166": "H137 0.98, C165 1.42"}, "bader_charges_e": {"N134": -2.01, "H137": 0.62, "Si160": 3.07, "O166": -1.2}, "gap_eV": {"r²SCAN+rVV10": 3.59, "HSE06-D3(BJ)": 3.99}, "dipole_e_Å": 0.86}, {"state": "the surface after the step", "is": "a minimum", "lengths_Å": {"Si160–N134": 1.69}, "stiff_vibrations_per_cm": [1442, 1444, 3014, 3092, 3102, 3277], "bonded_neighbours_Å": {"N134": "H140 1.03, Si160 1.69, Si86 1.73", "Si160": "O171 1.65, O176 1.65, N134 1.69, C161 1.86"}, "bader_charges_e": {"N134": -2.05, "Si160": 3.08}, "gap_eV": {"r²SCAN+rVV10": 3.7, "HSE06-D3(BJ)": 4.13}, "band_edges_from_the_vacuum_eV": {"r²SCAN+rVV10": {"highest_filled": -4.23, "lowest_empty": -0.53}, "HSE06-D3(BJ)": {"highest_filled": -4.82, "lowest_empty": -0.69}}, "dipole_e_Å": 0.76}, {"state": "the leaving gas", "is": "a molecule of CH₄O", "lengths_Å": {"H137–O166": 0.96}, "stiff_vibrations_per_cm": [1365, 1464, 1486, 1499, 2980, 3034, 3111, 3797], "bonded_neighbours_Å": {"H137": "O166 0.96", "O166": "H137 0.96, C165 1.42"}, "bader_charges_e": {"H137": 0.61, "O166": -1.17}, "homo_lumo_gap_eV": {"r²SCAN+rVV10": 6.38, "HSE06-D3(BJ)": 7.04}}]}, "structures": {"about": "Positions in Å of the reacting groups and the atoms that hold them, with the vacuum along +z. The slab is periodic in its plane, so two bonded atoms may be printed a cell apart. The minima and saddles are r²SCAN+rVV10's.", "the path's start": "Si86 1.53 9.85 12.97; N134 1.96 8.90 14.45; H137 2.90 8.52 14.35; H140 1.34 8.08 14.44; Si160 1.93 9.66 16.21; C161 1.85 8.30 17.52; H162 0.84 7.90 17.62; H163 2.52 7.47 17.26; H164 2.16 8.65 18.50; C165 4.62 9.39 17.00; O166 3.69 9.63 15.97; H167 4.98 8.35 16.96; H168 4.21 9.57 18.00; H169 5.49 10.05 16.88; C170 -0.69 10.24 16.82; O171 0.23 9.78 15.86; H172 -1.60 10.56 16.30; H173 -0.31 11.08 17.40; H174 -0.96 9.43 17.52; C175 2.85 11.94 17.54; O176 1.91 11.26 16.75; H177 2.63 13.01 17.49; H178 3.88 11.79 17.20; H179 2.79 11.62 18.59", "the saddle": "Si86 1.52 9.84 12.98; N134 1.92 8.89 14.44; H137 3.02 8.68 14.75; H140 1.53 7.95 14.28; Si160 1.66 9.46 16.14; C161 1.54 8.13 17.44; H162 0.64 8.28 18.04; H163 1.45 7.15 16.96; H164 2.40 8.09 18.11; C165 4.47 7.78 16.46; O166 3.85 8.85 15.81; H167 3.81 6.89 16.56; H168 4.78 8.06 17.48; H169 5.36 7.45 15.92; C170 -0.72 10.57 16.86; O171 0.07 9.92 15.89; H172 -1.60 11.00 16.36; H173 -0.17 11.38 17.36; H174 -1.07 9.87 17.63; C175 3.38 11.08 17.50; O176 2.28 10.91 16.61; H177 3.42 12.13 17.78; H178 4.31 10.78 17.02; H179 3.25 10.48 18.41", "the path's end": "Si86 1.52 9.82 13.03; N134 1.94 8.97 14.52; H137 3.73 8.58 15.43; H140 1.74 7.97 14.36; Si160 1.41 9.54 16.06; C161 1.49 8.24 17.38; H162 0.75 8.46 18.16; H163 1.22 7.26 16.97; H164 2.47 8.15 17.85; C165 4.81 7.47 16.64; O166 4.35 8.72 16.17; H167 4.00 6.73 16.72; H168 5.23 7.63 17.64; H169 5.59 7.06 15.99; C170 -0.91 10.71 16.84; O171 -0.16 9.99 15.89; H172 -1.78 11.15 16.34; H173 -0.32 11.52 17.29; H174 -1.27 10.05 17.65; C175 3.00 11.12 17.64; O176 2.19 10.92 16.49; H177 3.09 12.20 17.81; H178 4.00 10.70 17.48; H179 2.56 10.67 18.53"}, "notes_on_the_results": {"doubts": ["The path's start lies 0.62 eV above the adsorbed complex. No path up to it was converged, so a higher saddle may lie there. Or a much easier way may start from that complex."]}, "run_times": ["search for the step's paths with the learned potential PET-MAD and D3(BJ) (179 atoms): 11,117 s on 16 vCPUs (Intel Xeon).", "first guesses at the step's saddles with the learned potential PET-MAD and D3(BJ) (179 atoms): 791 s on 16 vCPUs (AMD EPYC).", "searches for saddles and their ends with a learned potential, and not DFT, 3 runs (179 atoms): 29 to 466 s each on one shared H100.", "relaxations with a learned potential, and not DFT, 2 runs (173 to 179 atoms): 36 to 61 s each on one shared H100.", "checks of the proposed structures with the learned potential PET-MAD and D3(BJ), 2 runs (179 atoms): 58 to 2,068 s each on 8 vCPUs (AMD EPYC, Intel Xeon).", "search for the lowest product with the learned potential PET-MAD and D3(BJ) (179 atoms): 682 s on 16 vCPUs (Intel Xeon).", "single points of a molecule or a capped cluster in HSE06-D3(BJ), ωB97M-V, r²SCAN+rVV10, in a triple-zeta basis, in PySCF, 7 runs (6 to 27 atoms): 25 to 456 s each on 8 vCPUs (AMD EPYC, Intel Xeon).", "CCSD(T) of a molecule or a capped cluster in a triple-zeta basis, with MP2 in a quadruple-zeta one, in PySCF, 2 runs (6 to 7 atoms): 16 to 25 s each on 8 vCPUs (AMD EPYC).", "CCSD(T) of a molecule or a capped cluster in a triple-zeta basis, with MP2 in a quadruple-zeta one, in PySCF, 5 runs (20 to 27 atoms): 379 to 2,018 s each on 16 vCPUs (AMD EPYC, Intel Xeon)."]}